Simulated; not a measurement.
{"formula": "Rb2AgLuCl6", "space_group": "Fm-3m", "property": "orbital make-up of the electronic states", "method": {"name": "r²SCAN+rVV10, with Löwdin's projections of the states", "program": "our DFT code", "known_error": "In our tests on 61 crystals, our DFT code and VASP agreed within 0.05 eV on a centre and 1 point on a share nine times in ten, but another choice of orbitals often changes a share by 10 to 60% of itself, and typically moves a centre by 0.1 eV, or by 0.3 for an early metal's d and 0.7 for a metal's p."}, "notes": ["Our DFT code projects the states on free atoms' orbitals, made orthogonal by Löwdin's method, and our own script averages over energy, so counts and shares are approximate.", "A shell's centre is the mean energy of the middle 80% of its filled states, over all its element's atoms, and its marks are the means around their 10% and 90% points. Its count includes its share of the bonds, so a formally empty shell has one too.", "Energies are from the valence-band top, and states are counted down to −12 eV, or −17 for Rb 4p, Lu 5d and Cl 3p. A shell may have gaps between its marks, so its centre is a mean and needn't be a level. Weight in a distant band can pull a mark far out, and the centre too.", "The shares of the highest filled and the lowest empty state are means over any states that are degenerate with them. Those within 0.3 eV can differ, since a flatter band nearby can outweigh that state.", "The d shell of Lu is wide enough to take in part of the neighbours' states, so its weight in the filled states can be too high.", "r²SCAN puts Lu's filled 4f levels too high, so their centre is too shallow.", "These states are calculated without spin–orbit coupling, which would split Lu 4f and Rb 4p.", "The remaining notes are on the crystal's structure and ground state.", "r²SCAN+rVV10 puts Cu's and Ag's filled d levels too high, so such a compound's gap is typically 1 to 2 eV too narrow, and can close."], "caution": "Some of these results are doubtful; see the notes after them.", "structure": {"cell": {"a": 10.451}, "sites": [["Rb", "8c", 0.25, 0.25, 0.25], ["Ag", "4a", 0, 0, 0], ["Lu", "4b", 0.5, 0.5, 0.5], ["Cl", "24e", 0.2554, 0, 0]], "relaxed_in": "r²SCAN+rVV10", "starting_structure": "a calculated one from the Materials Project"}, "values": {"filled_shells": {"Rb 4p": {"electrons_per_atom": 6.0, "centre_eV": -9.87, "lower_mark_eV": -9.9, "upper_mark_eV": -9.8}, "Ag 4d": {"electrons_per_atom": 9.9, "centre_eV": -1.57, "lower_mark_eV": -3.5, "upper_mark_eV": -0.2}, "Lu 5d": {"electrons_per_atom": 1.8, "centre_eV": null, "lower_mark_eV": null, "upper_mark_eV": -1.7}, "Lu 4f": {"electrons_per_atom": 14.0, "centre_eV": -3.54, "lower_mark_eV": -3.7, "upper_mark_eV": -3.2}, "Cl 3p": {"electrons_per_atom": 5.6, "centre_eV": -2.44, "lower_mark_eV": -3.8, "upper_mark_eV": -1.2}}, "shares_within_0.3_eV_of_the_valence_band_top_percent": {"Ag 4d": 55, "Cl 3p": 39, "Lu 5d": 2, "Lu 4f": 1, "the rest": 3}, "shares_within_0.3_eV_of_the_conduction_band_bottom_percent": {"Cl 3p": 3, "Lu 5d": 1, "the rest": 96}, "shares_of_the_highest_filled_state_percent": {"Ag 4d": 52, "Cl 3p": 45, "Lu 4f": 1, "the rest": 2}, "shares_of_the_lowest_empty_state_percent": {"Cl 3p": 1, "the rest": 99}}, "ground_state": {"method": "r²SCAN+rVV10", "program": "our DFT code", "energy_above_hull_meV_per_atom": 6, "magnetic_order": "none"}, "notes_on_the_results": {"notes": ["Part of Lu 5d lies far down, among the s bands, which pull its lower mark down to −14.6 eV, and can pull its centre too, which comes out at −5.08 eV, so neither is given as a value.", "The highest energy at which Rb 4p holds most of the states is −9.84 eV, and the next band begins 4.95 eV above that.", "The rest of the states lies in shells that aren't named, such as most elements' outer s, or in no orbital, as between the atoms. At the conduction-band bottom it is so large that the named shells are a poor description. Most metals' empty p shells aren't projected on, so their neighbours' counts and shares take in part of that weight."]}, "run_times": {"this_property": ["Our DFT code, r²SCAN+rVV10 single point with density of states (10 atoms, 4×4×4 k-mesh, 9×9×9 k-mesh for the density of states): 14 s on 16 vCPUs (Intel Xeon)."]}}